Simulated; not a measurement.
{"formula": "Li2MnGeSe4", "space_group": "Pc", "property": "electric field gradients and quadrupole couplings", "method": {"name": "r²SCAN", "program": "dft", "known_error": "In our tests on 74 crystals, none a known magnet or with a U, 83 quadrupole couplings lay typically 10% from the measured ones, but small ones can be far off, and in four salts with nearly degenerate d orbitals Fe's Mössbauer splittings were mostly 1.6 to 3 times too large."}, "notes": ["The gradients are for atoms at rest. Vzz is the tensor's principal value of largest size. A coupling is the size of eQVzz/h, for the isotope's tabulated quadrupole moment Q (Stone, IAEA, INDC(NDS)-0833, 2021). A site's number counts its element's sites in the structure's order.", "The gradients are those of the magnetic state, whose order, uneven filling of the orbitals or slight distortion can give a site a gradient or an asymmetry that the structure's symmetry forbids. Where it makes a site's atoms differ, the largest is given. An NQR line leaves out the hyperfine field of that order, which would split it.", "The remaining notes are on the crystal's structure and ground state.", "r²SCAN can choose the wrong magnetic order, or give one to a crystal that really has none."], "caution": "The crystal's structure or ground state is in some doubt; see the notes after the results.", "values": {"sites": {"Li1": {"Vzz_1e21_V_per_m2": 0.042, "asymmetry": 0.29, "isotope": "7Li", "quadrupole_coupling_size_MHz": 0.04, "highest_NQR_line_MHz": 0.02}, "Li2": {"Vzz_1e21_V_per_m2": -0.023, "asymmetry": 0.7, "isotope": "7Li", "quadrupole_coupling_size_MHz": 0.022, "highest_NQR_line_MHz": 0.012}, "Mn": {"Vzz_1e21_V_per_m2": -1.12, "asymmetry": 0.62, "Vzz_axis": "at 89° to its shortest bond (to Se)", "isotope": "55Mn", "quadrupole_coupling_size_MHz": 8.96, "highest_NQR_line_MHz": 2.53}, "Ge": {"Vzz_1e21_V_per_m2": 0.6, "asymmetry": 0.19, "isotope": "73Ge", "quadrupole_coupling_size_MHz": 2.83, "highest_NQR_line_MHz": 0.47}, "Se1": {"Vzz_1e21_V_per_m2": 34.5, "asymmetry": 0.25}, "Se2": {"Vzz_1e21_V_per_m2": 34.1, "asymmetry": 0.29}, "Se3": {"Vzz_1e21_V_per_m2": 34.2, "asymmetry": 0.26}, "Se4": {"Vzz_1e21_V_per_m2": 34.1, "asymmetry": 0.3}}}, "structure": {"cell": {"a": 6.658, "b": 7.01, "c": 10.612, "beta": 128.58}, "sites": [["Li", "2a", 0, 0.1527, 0], ["Li", "2a", 0.2495, 0.3255, 0.7569], ["Mn", "2a", 0.7392, 0.3226, 0.2474], ["Ge", "2a", 0.4936, 0.1763, 0.5008], ["Se", "2a", 0.1395, 0.186, 0.5023], ["Se", "2a", 0.3746, 0.3284, 0.2641], ["Se", "2a", 0.6138, 0.1411, 0.0013], ["Se", "2a", 0.8453, 0.3323, 0.7354]], "relaxed_in": "r²SCAN", "starting_structure": "a guess, made by putting other elements into another crystal's structure, and relaxing or resizing it with learned potentials"}, "ground_state": {"method": "r²SCAN", "program": "dft", "energy_above_hull_meV_per_atom": 0, "magnetic_order": "antiferromagnetic"}, "notes_on_the_results": {"notes": ["By Löwdin's projections, Mn's d orbitals hold 5.34 electrons, and dxy + dx²−y² − (dxz + dyz)/2 − dz² is −0.03, with z along the axis of Vzz. These counts move charge from anions to cations, so they compare only between sites with like neighbours, and to about 0.03 electron. A positive imbalance makes Vzz more positive, but uneven p orbitals, which aren't counted, often outweigh it.", "The remaining notes are on the crystal's structure and ground state.", "Without a U, the gap in r²SCAN of a compound with moments on an open d shell can be several times too narrow."]}, "run_times": {"this_property": ["r²SCAN single point with electric field gradients (32 atoms, 60 k-points, spin-polarised): 3.2 min on 16 vCPUs (Intel Xeon).", "r²SCAN single point (32 atoms, 60 k-points, spin-polarised): 4.4 min on 16 vCPUs (Intel Xeon).", "Together these used 2.0 vCPU-hours."]}}